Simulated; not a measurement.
{"defect": "interstitial H", "place": "2.9 Å into the amorphous SiO₂ from interface 2, strained Si₀.₅Ge₀.₅(001) under SiO₂", "stack": "SiO₂ on strained Si₀.₅Ge₀.₅(001)", "series": ["interstitial H in a stack of SiO₂ on strained Si₀.₅Ge₀.₅(001), by its depth at interface 2, strained Si₀.₅Ge₀.₅(001) under SiO₂"], "model": "The clean cell has 208 atoms and is 10.9 × 10.9 Å in the plane. It repeats 18 Å of Si₀.₅Ge₀.₅ and 12 Å of amorphous SiO₂, with no vacuum. In the plane the Si₀.₅Ge₀.₅ has r²SCAN's lattice constant of Si (a = 5.444 Å). The alloy is ordered, but its atoms that bond to the film's anions are all Si, and so are those that bear H. Its band edges are those of a 16-atom cell, which in r²SCAN lay within 0.06 eV (about 10% of the gap) of the mean of six random 64-atom ones. The film is one small, fully bonded network of about 2.2 g/cm³, which stands in for the glass. The channel's atoms with one, two and three bonds to O number 2, 5 and 2 at interface 1, and 2, 5 and 0 at interface 2. The cell has the bonds of a model of SiO₂ on Si(001). That is one of 48 networks that were annealed by switching bonds under a model of springs, with six H atoms on chosen sorts of site. The learned potential PET-MAD relaxed the lowest, and r²SCAN chose among eight for a low energy, a clean gap, a small field in the channel and a usual density. The cell was aged until 47 anneals and pushes with PET-MAD proposed nothing that r²SCAN put 0.01 eV lower. r²SCAN then relaxed its atoms and its period. A real interface has many local structures, and this is only one. The disorder of so small a cell leaves a built-in field of about 0.5 V/nm in the film, in HSE06, which shifts its levels with depth.", "method": "Plane-wave PAW DFT in our DFT code, with waves that fade out about a cutoff of 510 eV and end at 561, the one k-point (¼, ¼, ¼) and 0.01 eV of Gaussian smearing. The meta-GGA r²SCAN and the screened hybrid HSE06 each relaxed all the atoms, at a fixed lattice. The learned potential PET-MAD, which knows no charge, relaxed 74 starts near this site and proposed 32 forms. Rough neutral single points, and then the relaxed states' orbitals, suggested which charges could be stable with the Fermi level between about -1.6 and 2.5 eV on HSE06's scale below. No charge past ±4 was tried, nor past ±2 in a cell that differs from the clean one only by an O atom or an added H. r²SCAN relaxed the likeliest forms, and some that were built by rule, with the charge +1, 0 or −1. In each charge that it held, it also relaxed any new form among the lowest two that another learned potential found from those forms and 32 or more distortions. That search had two rounds, whose starts and forms are counted together, repeats included. The second had more and other distortions, and handed up to twice as many forms to r²SCAN. A state had counted only by a dangling bond that the defect had made further out, so its charge and those beside it then had two more rounds of the search from distortions. In the end each charge's Gaussian was moved across the layers from the defect's centre, by its fitted dipole over that charge and by 4 Å at most. The dipole was fitted again there, and that correction is the one used unless it gave a lower energy. The forms were then ranked again. HSE06 relaxed the lowest of them and further starts, with the charge +1, 0 or −1. Each charge's lowest state was then solved again, in every functional, with a free spin and a search for lower electronic states. A charge counts only if it stays at the defect. Its periodic images are removed by this study's own solution of Komsa and Pasquarello's model, with a Gaussian charge and a fitted dipole between layers of calculated permittivity, lined up at the far atoms. As a check, HSE06 relaxed each state again in a cell of twice the area, without that search. A layer's band edges are calculated apart, in the same functional on a k-mesh, and lined up by the potential at its inner atoms. They are the bulk material's, and lack a thin layer's confinement, though a monolayer's are those of the lone sheet. A crystal's have r²SCAN's shift from spin–orbit coupling, which nothing else has, and a glass's lie in the tails of its bands. No energy has vibrations or temperature.", "known_errors": "Against 10 measured levels of dangling bonds at Si and SiC under SiO₂, HSE06 was 0.58 eV off on average (28% of the gap). That failed our check, as it did no better between like cases than predicting no change. On Si its +1/0 levels were on average 0.31 eV too low (28%), and its 0/−1 levels 0.13 eV too high (12%). On SiC those of a C adatom over a second-layer C, which may not be the measured centre, were 2.01 eV too high (62%). Against 46 measured levels of main-group defects in bulk crystals, placed in the middle of such stacks' channels, HSE06 gave a value for 43, and was 0.13 eV off on average (7% of the gap). That missed our marks, but beat predicting no change between like cases. Against 24 measured levels of transition metals placed likewise, HSE06 was 0.18 eV off on average (13% of the gap). That passed our check. Against 9 measured levels in insulators, which are less surely assigned, HSE06 gave a value for 7, and was 0.54 eV off on average (8% of the insulator's calculated gap), mostly too low. That missed our marks, but beat predicting no change between like cases. Against 36 measured valence offsets at insulators, HSE06 was 0.73 eV off on average (36% of their size), mostly too low. That missed our marks, but beat predicting no change between like cases. HSE06's isotropic hyperfine couplings were a median of 22% from 9 measured ones. That missed our marks, but beat predicting no change between like cases. This stack's HSE06 barrier for electrons from Si₀.₅Ge₀.₅ into amorphous SiO₂, as a mean over its interfaces, is 0.70 eV (23%) under one laboratory's measurement. A 4×4 k-mesh moved r²SCAN's formation energies of seven defects by up to 0.03 eV (about 1%) in a stack on Si that is 12 Å wide, and a Si vacancy's by 0.18 eV (about 5%) in one of 11 Å. The search for forms had one round unless the method says two, and it can miss a lower one, above all in a glass. After one round, a harder search put some charge over 0.1 eV lower in r²SCAN in 18 of 70 random defects, by 0.55 eV on average (19% of those formation energies) and up to 1.3. After two, a third round did so in 8 of 50 others, by 0.47 eV on average (23% of those formation energies) and up to 1.0. A state with fewer than two unpaired electrons had our DFT code's light search for lower electronic states, and its standard one lowered none of 180 such states. In 139 defects, VASP's r²SCAN levels on the same structures differed by 0.02 eV on average (0.8% of the first layer's HSE06 gap).", "notes": ["In HSE06 these atoms have left their sites in the clean stack, by up to 2.1 Å: in charge 0 and −1, O154. The energies and levels of such a charge include that rearrangement.", "In charge +1 the atoms ended in different forms in HSE06 and r²SCAN, so part of their difference is one of structure.", "In HSE06's charge 0 and −1 the defect's rebonding has left Si1 short of a bond, about 5 Å away and 0.9 Å into the Si₀.₅Ge₀.₅ from interface 2, strained Si₀.₅Ge₀.₅(001) under SiO₂. In charge 0 an unpaired electron is centred there. A carrier on such an atom counts as staying at the defect, but the place given doesn't follow it there.", "The defect may have further levels in its own layer's wider gap, since a charge whose orbital lies in the bands of Si₀.₅Ge₀.₅ can't be kept on it here.", "In charge +1 it lies 1.4 Å into the amorphous SiO₂ from interface 2, strained Si₀.₅Ge₀.₅(001) under SiO₂."], "conventions": "Edges, levels and orbitals count from each functional's own valence edge of Si₀.₅Ge₀.₅, where that layer comes nearest to the defect. A formation energy has the Fermi level there, and exchanges atoms with H₂ molecules. Atoms keep their numbers in the clean stack. The near atoms' places count from the defect's centre, with z across the layers. Each is at its periodic image nearest that, so a bond may cross the cell's edge. An IAO charge is an atom's charge in our DFT code's intrinsic atomic orbitals. A distortion includes any shift of whole layers against each other, which so small a cell can exaggerate.", "band_edges_eV": {"HSE06": {"Si₀.₅Ge₀.₅": {"valence": 0.0, "conduction": 0.74}, "amorphous SiO₂": {"valence": -4.5, "conduction": 2.97}}, "HISS": {"Si₀.₅Ge₀.₅": {"valence": 0.0, "conduction": 0.98}, "amorphous SiO₂": {"valence": -5.04, "conduction": 3.51}}, "TASK": {"Si₀.₅Ge₀.₅": {"valence": 0.0, "conduction": 0.72}, "amorphous SiO₂": {"valence": -4.26, "conduction": 4.23}}, "r²SCAN": {"Si₀.₅Ge₀.₅": {"valence": 0.0, "conduction": 0.42}, "amorphous SiO₂": {"valence": -3.87, "conduction": 2.49}}, "G₀W₀ from HSE06, in the bulk crystal, on HSE06's scale, with no like correction to the defect's levels": {"known_error": "G₀W₀'s edges aren't shown to be better than the hybrids'. It has no vertex terms or vibrations, its gap of Si is 1.41 eV, or 26% over the 1.12 measured at room temperature, and a start from r²SCAN made seven crystals' gaps 6 to 15% narrower.", "Si₀.₅Ge₀.₅": {"valence": -0.55, "conduction": 0.43}}}, "lowest held charges as the Fermi level rises through the gap of Si₀.₅Ge₀.₅": {"HSE06": ["+1", "0", "−1"], "HISS": ["+1", "0", "−1"], "TASK": ["0", "−1"], "r²SCAN": ["0", "−1"]}, "charge_transition_levels": [{"charges": "+1/0", "eV": {"HSE06": 0.0, "HISS": 0.01, "TASK": -0.61, "r²SCAN": -0.31}, "against Si₀.₅Ge₀.₅": {"in the gap": ["HSE06", "HISS"], "under the valence edge": ["TASK", "r²SCAN"]}, "in_HSE06": {"both_charges_can_be_the_lowest": true, "mass_weighted_distortion_angstrom_root_u": 12.4, "note": "The two charges differ in their bonds, so the distortion and any relaxation energy include that rebonding, which may have a barrier.", "from the edges of Si₀.₅Ge₀.₅, eV": {"over_valence": 0.0, "under_conduction": 0.73}, "from the edges of amorphous SiO₂, eV": {"over_valence": 4.51, "under_conduction": 2.97}, "eV in a cell of twice the area": -0.05}}, {"charges": "0/−1", "eV": {"HSE06": 0.51, "HISS": 0.85, "TASK": 0.42, "r²SCAN": 0.34}, "against Si₀.₅Ge₀.₅": {"in the gap": ["HSE06", "HISS", "TASK", "r²SCAN"]}, "in_HSE06": {"both_charges_can_be_the_lowest": true, "mass_weighted_distortion_angstrom_root_u": 4.3, "from the edges of Si₀.₅Ge₀.₅, eV": {"over_valence": 0.51, "under_conduction": 0.22}, "from the edges of amorphous SiO₂, eV": {"over_valence": 5.02, "under_conduction": 2.46}, "eV in a cell of twice the area": 0.5}}], "U = E(q+1) + E(q−1) − 2E(q), in eV, by q": {"0": {"HSE06": 0.51, "HISS": 0.84, "TASK": 1.03, "r²SCAN": 0.65}}, "charge_states": [{"charge": "+1", "formation_energy_eV": {"HSE06": 1.02, "HISS": 0.9, "r²SCAN": 1.25}, "in_HSE06": {"net_spin_moment_mu_B": 0, "atoms": [{"atom": "H209", "bonds_angstrom": {"O185": 0.972}, "iao_charge": 0.44}], "new_bonds_angstrom": {"O185–H209": 0.97}, "largest_move_of_a_host_atom_angstrom": {"within 5 Å": 0.17, "beyond": 0.21}, "included_correction_for_periodic_images_eV": 0.09, "near_atoms_angstrom": {"H209": [-0.66, -0.16, 1.47], "O185": [0.15, -0.06, 2.0], "Si129": [1.4, 0.98, 1.38], "O199": [2.3, 0.08, 0.43], "O189": [0.7, 2.25, 0.7], "O159": [-1.7, -1.46, -1.47], "O170": [-2.65, 0.31, 0.34], "O150": [-0.33, 2.5, -1.63], "Si140": [-2.76, -0.28, -1.2], "Si136": [0.51, 3.32, -0.55], "O195": [2.6, -1.18, -1.88], "O163": [-2.48, 1.0, -2.16], "Si112": [3.38, -0.41, -0.71], "O176": [0.37, -2.07, -2.86], "O154": [2.06, 1.3, 2.79], "Si118": [-1.07, -2.61, -2.45], "Si8": [0.01, -0.63, 3.79]}}, "change of HSE06's formation energy in a cell of twice the area, eV": 0.0, "higher_forms_without_the_electronic_search": {"HSE06": [{"eV_higher": 0.05, "net_spin_moment_mu_B": 0, "new_bonds_angstrom": {"Si7–O185": 1.68, "Si8–O154": 1.84, "Si129–H209": 1.46}, "broken_bonds_angstrom": {"Si7–Si8": 3.14, "Si129–O185": 3.43}}], "r²SCAN": [{"eV_higher": 0.07, "net_spin_moment_mu_B": 0, "new_bonds_angstrom": {"O185–H209": 0.98}}, {"eV_higher": 0.11, "net_spin_moment_mu_B": 0, "new_bonds_angstrom": {"Si5–H209": 1.47}, "broken_bonds_angstrom": {"Si5–Si14": 3.41}}, {"eV_higher": 0.35, "net_spin_moment_mu_B": 0, "new_bonds_angstrom": {"O155–H209": 1.01}}, {"eV_higher": 0.44, "net_spin_moment_mu_B": 0, "new_bonds_angstrom": {"O155–H209": 0.99}}, {"eV_higher": 0.52, "net_spin_moment_mu_B": 0, "new_bonds_angstrom": {"O189–H209": 0.99}}]}}, {"charge": "0", "formation_energy_eV": {"HSE06": 1.03, "HISS": 0.91, "r²SCAN": 0.94}, "in_HSE06": {"net_spin_moment_mu_B": 1, "atoms": [{"atom": "H209", "bonds_angstrom": {"Si129": 1.463}, "iao_charge": -0.18}, {"atom": "Si1", "bonds_angstrom": {"H111": 1.48, "Si10": 2.286, "Ge9": 2.333}, "bond_angles_degrees": [112.3, 118.3, 118.3], "iao_charge": 0.14, "iao_charge_in_the_clean_stack": 0.71}, {"atom": "O154", "bonds_angstrom": {"Si129": 1.61, "Si8": 1.624}, "bond_angles_degrees": [159.4], "iao_charge": -0.9, "iao_charge_in_the_clean_stack": -0.92}, {"atom": "Si7", "bonds_angstrom": {"H110": 1.459, "O185": 1.64, "Si16": 2.361, "Ge15": 2.371}, "bond_angles_degrees": [101.3, 107.6, 108.4, 109.0, 111.6, 118.3], "iao_charge": 0.73, "iao_charge_in_the_clean_stack": 0.12}, {"atom": "Si8", "bonds_angstrom": {"O154": 1.624, "O185": 1.63, "Si14": 2.326, "Ge11": 2.36}, "bond_angles_degrees": [102.5, 106.3, 106.6, 111.8, 113.0, 115.5], "iao_charge": 1.08, "iao_charge_in_the_clean_stack": 0.6}, {"atom": "Si129", "bonds_angstrom": {"H209": 1.463, "O154": 1.61, "O199": 1.623, "O189": 1.634}, "bond_angles_degrees": [106.9, 107.6, 109.0, 110.1, 111.3, 112.0], "iao_charge": 1.57, "iao_charge_in_the_clean_stack": 1.83}, {"atom": "O185", "bonds_angstrom": {"Si8": 1.63, "Si7": 1.64}, "bond_angles_degrees": [152.4], "iao_charge": -0.9, "iao_charge_in_the_clean_stack": -0.89}], "new_bonds_angstrom": {"Si7–O185": 1.64, "Si8–O154": 1.62, "Si129–H209": 1.46}, "broken_bonds_angstrom": {"Si1–O154": 3.08, "Si7–Si8": 3.18, "Si129–O185": 3.73}, "largest_move_of_a_host_atom_angstrom": {"within 5 Å": 2.03, "beyond": 0.32}, "hirshfeld_spins": {"Si1": 0.55}, "hyperfine_couplings_MHz": [{"atom": "Si1", "isotope": "Si-29", "isotropic": -280.3, "principal_values": [-426.5, -208.4, -206.1]}, {"atom": "O154", "isotope": "O-17", "isotropic": -22.8, "principal_values": [-32.4, -18.1, -18.0]}, {"atom": "Ge18", "isotope": "Ge-73", "isotropic": -19.6, "principal_values": [-23.2, -18.1, -17.6]}, {"atom": "Si8", "isotope": "Si-29", "isotropic": -14.4, "principal_values": [-15.9, -13.8, -13.5]}], "included_correction_for_periodic_images_eV": 0.0, "near_atoms_angstrom": {"H209": [0.0, 0.0, 0.0], "Si129": [1.0, 0.74, 0.77], "O199": [2.48, 0.3, 0.26], "O154": [0.91, 0.4, 2.34], "O189": [0.76, 2.35, 0.61], "O159": [-1.71, -1.4, -1.49], "O170": [-2.82, 0.38, 0.27], "O150": [-0.37, 2.53, -1.69], "Si140": [-2.81, -0.25, -1.23], "O195": [2.61, -1.24, -1.9], "Si136": [0.48, 3.37, -0.6], "O163": [-2.52, 1.0, -2.22], "O176": [0.35, -2.09, -2.87], "Si112": [3.46, -0.38, -0.83], "O185": [-0.65, -1.46, 3.28], "Si118": [-1.1, -2.58, -2.43], "Si8": [0.38, -0.28, 3.72], "H110": [-2.29, -2.9, 2.27], "H111": [3.18, 2.45, 2.34], "Si7": [-1.82, -2.57, 3.61], "Si14": [-0.82, 1.2, 5.05], "Si1": [2.96, 2.19, 3.78], "Ge11": [2.01, -1.46, 4.96], "Ge15": [-3.52, -1.51, 4.88], "Si16": [-0.83, -4.27, 4.91], "Ge9": [1.91, 3.84, 5.05], "Si10": [4.59, 1.1, 4.96]}}, "change of HSE06's formation energy in a cell of twice the area, eV": -0.06, "higher_forms_without_the_electronic_search": {"HSE06": [{"eV_higher": 0.29, "net_spin_moment_mu_B": 1, "new_bonds_angstrom": {"Si5–H209": 1.48}, "broken_bonds_angstrom": {"Si5–Si14": 3.28}}], "r²SCAN": [{"eV_higher": 0.22, "net_spin_moment_mu_B": 1, "new_bonds_angstrom": {"Si5–H209": 1.48}, "broken_bonds_angstrom": {"Si5–Si14": 3.28}}, {"eV_higher": 0.63, "net_spin_moment_mu_B": 1, "new_bonds_angstrom": {"O185–H209": 0.96}, "broken_bonds_angstrom": {"Si8–O185": 2.97}}, {"eV_higher": 0.67, "net_spin_moment_mu_B": 1, "new_bonds_angstrom": {"O185–H209": 0.96}, "broken_bonds_angstrom": {"Si8–O185": 3.01}}, {"eV_higher": 1.38, "net_spin_moment_mu_B": 1}, {"eV_higher": 1.45, "net_spin_moment_mu_B": 1}]}}, {"charge": "−1", "formation_energy_eV": {"HSE06": 1.54, "HISS": 1.76, "r²SCAN": 1.28}, "in_HSE06": {"net_spin_moment_mu_B": 0, "atoms": [{"atom": "H209", "bonds_angstrom": {"Si129": 1.465}, "iao_charge": -0.2}, {"atom": "Si1", "bonds_angstrom": {"H111": 1.499, "Si10": 2.337, "Ge9": 2.379}, "bond_angles_degrees": [101.2, 104.8, 105.6], "iao_charge": -0.1, "iao_charge_in_the_clean_stack": 0.71}, {"atom": "O154", "bonds_angstrom": {"Si129": 1.587, "Si8": 1.645}, "bond_angles_degrees": [166.3], "iao_charge": -0.9, "iao_charge_in_the_clean_stack": -0.92}, {"atom": "Si7", "bonds_angstrom": {"H110": 1.469, "O185": 1.614, "Si16": 2.367, "Ge15": 2.375}, "bond_angles_degrees": [105.8, 106.0, 106.8, 109.4, 111.3, 116.9], "iao_charge": 0.75, "iao_charge_in_the_clean_stack": 0.12}, {"atom": "Si8", "bonds_angstrom": {"O154": 1.645, "O185": 1.693, "Si14": 2.328, "Ge11": 2.365}, "bond_angles_degrees": [92.6, 95.1, 96.8, 111.0, 120.8, 126.2], "iao_charge": 0.97, "iao_charge_in_the_clean_stack": 0.6}, {"atom": "Si129", "bonds_angstrom": {"H209": 1.465, "O154": 1.587, "O199": 1.63, "O189": 1.64}, "bond_angles_degrees": [107.3, 108.5, 109.6, 109.8, 110.3, 111.3], "iao_charge": 1.57, "iao_charge_in_the_clean_stack": 1.83}, {"atom": "O185", "bonds_angstrom": {"Si7": 1.614, "Si8": 1.693}, "bond_angles_degrees": [168.7], "iao_charge": -0.93, "iao_charge_in_the_clean_stack": -0.89}], "new_bonds_angstrom": {"Si7–O185": 1.61, "Si8–O154": 1.65, "Si129–H209": 1.46}, "broken_bonds_angstrom": {"Si1–O154": 3.05, "Si7–Si8": 3.29, "Si129–O185": 3.92}, "largest_move_of_a_host_atom_angstrom": {"within 5 Å": 2.12, "beyond": 0.8}, "included_correction_for_periodic_images_eV": 0.04, "near_atoms_angstrom": {"H209": [0.1, 0.11, -0.38], "Si129": [0.98, 0.72, 0.62], "O154": [0.65, 0.16, 2.07], "O189": [0.74, 2.35, 0.59], "O199": [2.51, 0.34, 0.22], "O159": [-1.71, -1.4, -1.49], "O170": [-2.8, 0.39, 0.3], "Si140": [-2.79, -0.23, -1.2], "O150": [-0.34, 2.59, -1.72], "O195": [2.62, -1.23, -1.91], "O163": [-2.49, 1.02, -2.2], "Si136": [0.48, 3.4, -0.6], "O176": [0.35, -2.06, -2.88], "Si112": [3.48, -0.36, -0.85], "Si118": [-1.09, -2.57, -2.43], "Si8": [0.54, -0.14, 3.68], "O185": [-0.58, -1.4, 3.53], "H110": [-2.16, -2.82, 2.29], "H111": [3.08, 2.33, 2.43], "Si7": [-1.75, -2.5, 3.66], "Si1": [2.57, 1.82, 3.75], "Si14": [-0.77, 1.22, 5.05], "Ge11": [2.02, -1.46, 4.97], "Ge15": [-3.52, -1.49, 4.88], "Ge9": [1.95, 3.76, 4.99], "Si16": [-0.83, -4.28, 4.93], "Si10": [4.48, 1.13, 4.91]}}, "change of HSE06's formation energy in a cell of twice the area, eV": -0.07, "higher_forms_without_the_electronic_search": {"HSE06": [{"eV_higher": 0.19, "net_spin_moment_mu_B": 0, "new_bonds_angstrom": {"Si5–H209": 1.52}}], "r²SCAN": [{"eV_higher": 0.12, "net_spin_moment_mu_B": 0, "new_bonds_angstrom": {"Si5–H209": 1.53}}, {"eV_higher": 0.44, "net_spin_moment_mu_B": 0, "new_bonds_angstrom": {"Si129–H209": 1.51}}, {"eV_higher": 0.56, "net_spin_moment_mu_B": 0, "new_bonds_angstrom": {"O185–H209": 1.0}, "broken_bonds_angstrom": {"Si8–O185": 3.11}}, {"eV_higher": 0.61, "net_spin_moment_mu_B": 0, "new_bonds_angstrom": {"Si136–H209": 1.47}}, {"eV_higher": 0.72, "net_spin_moment_mu_B": 0, "new_bonds_angstrom": {"Si140–H209": 1.49}}, {"eV_higher": 0.86, "net_spin_moment_mu_B": 0, "new_bonds_angstrom": {"Si120–H209": 1.52}}]}}], "agreement_of_the_functionals": {"formation_energies_of_one_sign": "3 of 3"}, "run_times": ["r²SCAN relaxation in our DFT code (208 atoms): 57 s on 16 vCPUs (AMD EPYC).", "search of the defect's forms with the learned potential PET-MAD, 2 runs (209 atoms): 229 to 485 s each on 16 vCPUs (AMD EPYC, Intel Xeon).", "r²SCAN single point with a search for lower states in our DFT code (208 atoms): 113 s on 16 vCPUs (AMD EPYC).", "r²SCAN rough single points on the proposed forms in our DFT code, 8 runs (209 atoms): 75 to 137 s each on 16 vCPUs (AMD EPYC, AMD EPYC 9755, Intel Xeon, Intel Xeon 6975P-C).", "r²SCAN relaxation in our DFT code, 40 runs (208 to 209 atoms): 12 to 32 s each on one H100.", "relaxations with a learned potential, and not DFT, 12 runs (209 atoms): 4 to 15 s each on one shared H100.", "r²SCAN single point with a search for lower states in our DFT code, 8 runs (209 atoms): 11 to 20 s each on one H100.", "HSE06 relaxation in our DFT code (208 atoms): 292 s on 16 vCPUs (AMD EPYC).", "HSE06 single point with a search for lower states in our DFT code (208 atoms): 31 s on one H200.", "HSE06 relaxation in our DFT code, 9 runs (209 to 417 atoms): 15 to 73 s each on one H100.", "HSE06 single point with a search for lower states in our DFT code, 6 runs (209 atoms): 33 to 41 s each on one H100.", "HISS single point with a search for lower states in our DFT code, 4 runs (208 to 209 atoms): 47 to 64 s each on one H100.", "TASK single point with a search for lower states in our DFT code, 3 runs (209 atoms): 11 to 19 s each on one H100.", "TASK single point with a search for lower states in our DFT code (208 atoms): 99 s on 16 vCPUs (AMD EPYC).", "HSE06 relaxation in our DFT code (416 atoms): 37 s on one H200."]}